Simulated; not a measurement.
{"formula": "Ge4Se3S", "space_group": "P-1", "property": "a dopant's or impurity's charge states, levels and formation energy", "of": {"defect": "interstitial Al"}, "series": ["Guests between the atoms in Ge4Se3S (P-1)", "Al between the atoms in different crystals"], "results": {"r²SCAN+rVV10": {"method": {"name": "r²SCAN+rVV10 supercell at one k-point, searched from several starting structures in PBEsol, with more supplied afterwards, corrected for its size, and set against HSE06's band edges, with the energies of the states that are stable or nearly so from a larger supercell of 144 atoms at four k-points", "program": "VASP 6.6.1 for the supercells and the alignment of the band edges, and our DFT code for the host's permittivities, gap in HSE06 and competing phases, with our own scripts for the search, the relaxations and the size correction", "known_error": "As it's run here, against 10 measured levels of interstitials (all in Si or Ge), this method was 0.08 eV off on average, or 7% of the gap (18% at worst), where guessing mid-gap is 27% off. Any that it didn't find in the gap (2) count as at its edge. That passed our mark. The tests of the method as it's run here weren't blind: the calculation, and our rules for which values count, were refined after results on those cases had been seen, though nothing was fitted to them. Formation energies were checked only for 8 interstitial 3d metals in Si, and were 0.43 eV (16%) from measured ones on average, and mostly too low.", "formation_energies": "They are VASP's, all lowered by 0.01 eV, which is our DFT code's difference from it on single points at a charge of +1, each with its own elements. That is because VASP's PAW files here are lighter."}, "values": {"host_band_gap_in_HSE06_eV": 1.46, "stable_charges": [3, 1, -1], "further_charges_may_be_stable": true, "transition_levels": [{"charges": "+3/+1", "above_valence_band_eV": 0.39, "below_conduction_band_eV": 1.06}, {"charges": "+1/-1", "above_valence_band_eV": 0.88, "below_conduction_band_eV": 0.58}], "formation_energy_with_fermi_level_at_valence_band_top_eV": {"+3": 1.3, "+1": 2.09, "0": 3.06, "-1": 3.84}, "formation_energy_with_fermi_level_in_mid_gap_eV": 2.82, "growth_for_these_energies": {"favours_the_defect": "most", "chemical_potentials_from_elements_at_0_K_eV": {"Al": -2.25}, "in_equilibrium_with": ["the phases into which the crystal would decompose, in its place", "elemental Ge", "solid GeS₂ from the Materials Project", "solid Al₂S₃ from the Materials Project"]}, "capture_of_a_carrier": {"check_of_the_relaxation_energy": {"method": "r²SCAN+rVV10 in VASP, on its own structures, corrected for each cell's size", "in_the_first_supercell_at_one_k_point_eV": 0.4, "in_144_atoms_with_four_k_points_eV": 0.37}, "charge_before": -1, "captures": "hole", "zero_phonon_line_eV": 0.78, "relaxation_energy_eV": 0.4, "mean_phonon_energy_meV": 15, "huang_rhys_factor": 26.3, "classical_barrier_to_nonradiative_capture_eV": 0.09, "emission_peak_if_radiative_eV": 0.39, "emission_width_at_300_K_eV": 0.34}}, "bader_charges": {"method": "Bader's partition of r²SCAN+rVV10's density in our DFT code, on VASP's structures and spins, in units of e. They are usually much smaller than formal charges.", "by_the_cell's_charge": {"+3": {"guest": 2.27, "nearest_neighbours": [{"element": "Se", "count": 3, "mean_charge": -0.96, "in_the_perfect_crystal": -0.68}, {"element": "S", "count": 1, "mean_charge": -1.12, "in_the_perfect_crystal": -0.86}]}, "+1": {"guest": 2.19, "nearest_neighbours": [{"element": "Ge", "count": 1, "mean_charge": -0.2, "in_the_perfect_crystal": 0.74}, {"element": "Se", "count": 2, "mean_charge": -0.99, "in_the_perfect_crystal": -0.68}, {"element": "S", "count": 1, "mean_charge": -1.16, "in_the_perfect_crystal": -0.86}]}, "−1": {"guest": 2.16, "nearest_neighbours": [{"element": "Ge", "count": 1, "mean_charge": -0.35, "in_the_perfect_crystal": 0.74}, {"element": "Se", "count": 2, "mean_charge": -1.01, "in_the_perfect_crystal": -0.68}, {"element": "S", "count": 1, "mean_charge": -1.15, "in_the_perfect_crystal": -0.86}]}}}, "second_code": {"method": "Our DFT code repeated the stable states in r²SCAN+rVV10 as single points on VASP's structures and spins, with its own PAW files and its own energies of the elements. It then searched each for a lower electronic state, with the spin free and the atoms held. The structures, the band edges, any change in a larger supercell and any hydrogen-like estimate are taken from the first calculation, so those aren't checked.", "levels_above_valence_band": {"(+3/+1)": {"VASP_eV": 0.39, "dft_eV": 0.38, "difference_as_percent_of_the_gap": -0.8}, "(+1/−1)": {"VASP_eV": 0.88, "dft_eV": 0.88, "difference_as_percent_of_the_gap": 0.5}}, "formation_energy_from_the_elements_in_mid_gap": {"VASP_eV": 0.57, "dft_eV": 0.57, "difference_as_percent": -0.9}, "search_by_charge": {"+3": "It found no state more than 0.05 eV lower.", "+1": "It found no state more than 0.05 eV lower.", "−1": "It found no state more than 0.05 eV lower."}}}, "HSE06": {"method": {"name": "HSE06 supercell at one k-point, with the atoms relaxed from where r²SCAN+rVV10 left them after a search in PBEsol, and from the structures that were supplied afterwards, and corrected for its size, with r²SCAN+rVV10's changes of energy in a larger supercell of 144 atoms at four k-points", "program": "Our DFT code, after the semilocal runs in VASP 6.6.1, with our own scripts for the search, the relaxations and the size correction", "known_error": "As it's run here, against 9 measured levels of interstitials (all in Si or Ge), this method was 0.13 eV off on average, or 12% of the gap (28% at worst), where guessing mid-gap is 26% off. Any that it didn't find in the gap (2) count as at its edge. That missed our pass mark, since it lacked over a fifth of the levels. It gave no value for 1 more. The tests of the method as it's run here weren't blind: the calculation, and our rules for which values count, were refined after results on those cases had been seen, though nothing was fitted to them."}, "values": {"host_band_gap_eV": 1.47, "stable_charges": [3, 1, -1], "further_charges_may_be_stable": true, "transition_levels": [{"charges": "+3/+1", "above_valence_band_eV": 0.44, "below_conduction_band_eV": 1.02}, {"charges": "+1/-1", "above_valence_band_eV": 0.9, "below_conduction_band_eV": 0.56}]}}, "DD-RSH-CAM": {"method": {"name": "DD-RSH-CAM supercell at one k-point, with the atoms relaxed from where r²SCAN+rVV10 left them after a search in PBEsol, and from the structures that were supplied afterwards, and corrected for its size, with r²SCAN+rVV10's changes of energy in a larger supercell of 144 atoms at four k-points", "program": "Our DFT code, after the semilocal runs in VASP 6.6.1, with our own scripts for the search, the relaxations and the size correction", "known_error": "As it's run here, against 9 measured levels of interstitials (all in Si or Ge), this method was 0.23 eV off on average, or 20% of the gap (54% at worst), and mostly too high, where guessing mid-gap is 26% off. Any that it didn't find in the gap (2) count as at its edge. That missed our pass mark, since it lacked over a fifth of the levels. It gave no value for 1 more. The tests of the method as it's run here weren't blind: the calculation, and our rules for which values count, were refined after results on those cases had been seen, though nothing was fitted to them."}, "values": {"host_band_gap_eV": 1.41, "stable_charges": [3, 1, -1], "further_charges_may_be_stable": true, "transition_levels": [{"charges": "+3/+1", "above_valence_band_eV": 0.48, "below_conduction_band_eV": 0.93}, {"charges": "+1/-1", "above_valence_band_eV": 0.9, "below_conduction_band_eV": 0.51}]}}}, "agreement": "The functionals r²SCAN+rVV10, HSE06 and DD-RSH-CAM agree that this defect can turn positive (a donor level) or negative (an acceptor level), and that it is stable at a charge of +3, +1 and −1. A level counts here however deep it is, and needn't dope the crystal. Further charges may be stable in each. Of the levels that can be compared, (+3/+1) differs most: r²SCAN+rVV10, HSE06 and DD-RSH-CAM put it 27%, 30% and 34% of the way up their gaps, and differ by 7% of the gap. These results aren't independent: they share the structures that were supplied, the hybrids otherwise start from r²SCAN+rVV10's structures and spins, or from each other's, and try no other charge, and r²SCAN+rVV10 takes HSE06's band edges.", "formation_energy_from_the_elements_in_mid_gap": {"about": "The guest comes from its element at 0 K, and any atom that it replaces returns to its own, so no compound limits their chemical potentials. The Fermi level is in the middle of HSE06's gap, and each method has its own lowest charge there. The elements have r²SCAN's structures and magnetic orders in each method, but for weak moments and moves worth under 0.05 eV, and any change that r²SCAN found in a larger supercell is added in each. Unless it's noted otherwise, the r²SCAN and rev-vdW-DF2 values are VASP's, shifted by our DFT code's difference from it on single points in r²SCAN. The HSE06 value comes from the same code and supercells as its levels, with no dispersion forces. The rev-vdW-DF2 value comes from single points in VASP on r²SCAN's structures and spins, at each charge within 0.5 eV of the lowest in r²SCAN. HSE06's and rev-vdW-DF2's formation energies haven't been checked against measurements.", "r²SCAN+rVV10": {"program": "VASP, shifted towards our DFT code", "charge": 1, "energy_eV": 0.57}, "HSE06": {"program": "our DFT code", "charge": 1, "energy_eV": 0.53, "by_charge_with_fermi_level_at_valence_band_top_eV": {"+3": -1.09, "+1": -0.2, "−1": 1.6}}, "rev-vdW-DF2": {"program": "VASP, shifted towards our DFT code", "charge": 1, "energy_eV": 0.69}, "agreement": {"on_the_sign": "they agree", "spread_eV": 0.16, "spread_as_percent_of_the_mean_size": 27}}, "explaining_quantities": {"about": "These are for the first supercell, and the charges that came out stable, except those whose energy is only an estimate. Each functional relaxes from the last one's structure, and stops once it's predicted to gain under 8 meV more (16 in r²SCAN, after its first step), so distances may be a few hundredths of an Å off its own minimum, or still the last one's. One k-point can split bonds that should be equal, by as much as 6% for a soft centre in a narrow gap, and so a splitting of that size doesn't show a real distortion. A guest's move off its site may be false too. Orbitals are Kohn–Sham ones at the supercell's one k-point, which misses the band edges, and count from that functional's own valence-band top with no correction for the cell's charge, so they aren't transition levels. The nearest atoms needn't all be bonded.", "host_band_edges_on_r²SCAN+rVV10's_structure_with_the_mean_potentials_aligned": {"r²SCAN+rVV10": {"valence_band_top_eV": 0.0, "conduction_band_bottom_eV": 1.1}, "HSE06": {"valence_band_top_eV": -0.16, "conduction_band_bottom_eV": 1.3}}, "host_static_permittivity_in_r²SCAN_principal_values": [17.0, 17.6, 21.9], "r²SCAN+rVV10": {"moments_and_shares": "within VASP's atomic spheres", "by_charge": {"+3": {"nearest_atoms_Å": {"S": [2.24], "Se": [2.39, 2.39, 2.4]}, "largest_move_of_a_host_atom_Å": 1.29, "the_cell's_moment_μB": 0, "highest_filled_orbital": {"eV": -0.18, "percent_on_the_guest": 0}, "lowest_empty_orbital": {"eV": 1.16, "percent_on_the_guest": 0}}, "+1": {"nearest_atoms_Å": {"S": [2.25], "Se": [2.38, 2.4], "Ge": [2.45]}, "largest_move_of_a_host_atom_Å": 1.9, "the_cell's_moment_μB": 0, "highest_filled_orbital": {"eV": 0.21, "percent_on_the_guest": 2}, "lowest_empty_orbital": {"eV": 1.17, "percent_on_the_guest": 0}}, "-1": {"nearest_atoms_Å": {"S": [2.27], "Se": [2.4, 2.4], "Ge": [2.43]}, "largest_move_of_a_host_atom_Å": 2.0, "the_cell's_moment_μB": 0, "highest_filled_orbital": {"eV": 0.18, "percent_on_the_guest": 0}, "lowest_empty_orbital": {"eV": 1.25, "percent_on_the_guest": 0}}}}, "HSE06": {"moments_and_shares": "Hirshfeld's and Voronoi's, in our DFT code", "by_charge": {"+3": {"nearest_atoms_Å": {"S": [2.25], "Se": [2.4, 2.4, 2.41]}, "largest_move_of_a_host_atom_Å": 1.3, "the_cell's_moment_μB": 0, "highest_filled_orbital": {"eV": -0.17, "percent_on_the_guest": 1}, "lowest_empty_orbital": {"eV": 1.53, "percent_on_the_guest": 2}}, "+1": {"nearest_atoms_Å": {"S": [2.26], "Se": [2.38, 2.4], "Ge": [2.46]}, "largest_move_of_a_host_atom_Å": 1.92, "the_cell's_moment_μB": 0, "highest_filled_orbital": {"eV": 0.17, "percent_on_the_guest": 3}, "lowest_empty_orbital": {"eV": 1.55, "percent_on_the_guest": 1}}, "-1": {"nearest_atoms_Å": {"S": [2.27], "Se": [2.41, 2.41], "Ge": [2.44]}, "largest_move_of_a_host_atom_Å": 2.01, "the_cell's_moment_μB": 0, "highest_filled_orbital": {"eV": 0.17, "percent_on_the_guest": 1}, "lowest_empty_orbital": {"eV": 1.62, "percent_on_the_guest": 1}}}}, "DD-RSH-CAM": {"moments_and_shares": "Hirshfeld's and Voronoi's, in our DFT code", "by_charge": {"+3": {"nearest_atoms_Å": {"S": [2.25], "Se": [2.4, 2.41, 2.41]}, "largest_move_of_a_host_atom_Å": 1.3, "the_cell's_moment_μB": 0, "highest_filled_orbital": {"eV": -0.15, "percent_on_the_guest": 1}, "lowest_empty_orbital": {"eV": 1.49, "percent_on_the_guest": 2}}, "+1": {"nearest_atoms_Å": {"S": [2.26], "Se": [2.38, 2.4], "Ge": [2.47]}, "largest_move_of_a_host_atom_Å": 1.9, "the_cell's_moment_μB": 0, "highest_filled_orbital": {"eV": 0.2, "percent_on_the_guest": 4}, "lowest_empty_orbital": {"eV": 1.51, "percent_on_the_guest": 1}}, "-1": {"nearest_atoms_Å": {"S": [2.27], "Se": [2.41, 2.41], "Ge": [2.45]}, "largest_move_of_a_host_atom_Å": 2.0, "the_cell's_moment_μB": 0, "highest_filled_orbital": {"eV": 0.16, "percent_on_the_guest": 1}, "lowest_empty_orbital": {"eV": 1.58, "percent_on_the_guest": 1}}}}}, "structure": {"host": {"relaxed_in": "r²SCAN+rVV10", "relaxed_by": "our DFT code", "cell": {"a": 5.879, "b": 5.879, "c": 11.485, "alpha": 101.76, "beta": 102.22, "gamma": 100.71}, "sites": [["Ge", "2i", 0.1277, 0.246, 0.1248], ["Ge", "2i", 0.2418, 0.616, 0.6208], ["Ge", "2i", 0.2437, 0.8702, 0.3798], ["Ge", "2i", 0.3627, 0.2547, 0.8678], ["Se", "2i", 0.2075, 0.697, 0.1512], ["Se", "2i", 0.2975, 0.8064, 0.8498], ["Se", "2i", 0.3033, 0.2989, 0.3545], ["S", "2i", 0.1889, 0.2112, 0.6502]], "starting_structure": "an ordered model of a disordered alloy, made by putting other elements into a structure from the Materials Project or the Crystallography Open Database and relaxing it with the learned potential PET-OMat"}, "defect_in_r²SCAN+rVV10": {"supercell_vectors_Å": [[-11.759, 0.017, -0.021], [3.539, -2.952, -10.849], [-3.71, -11.548, 0.007]], "the_16_nearest_atoms_from_the_guest_by_charge_Å": {"+3": [["S", -1.07, -1.31, 1.47], ["Se", 1.14, 1.55, 1.41], ["Se", 1.62, -1.24, -1.25], ["Se", -1.65, 1.4, -1.05], ["Ge", 0.96, -0.74, 2.75], ["Ge", -2.1, -0.81, -2.32], ["Ge", 0.5, 2.27, -2.26], ["Ge", 0.58, -0.4, -3.69], ["Ge", -2.39, 2.21, 2.06], ["Ge", -1.05, -3.82, 1.53], ["Se", -0.72, -4.17, -0.99], ["Ge", 1.74, -3.84, -1.31], ["Ge", 3.69, 2.0, 1.47], ["Se", 4.07, 1.54, -1.03], ["Ge", 4.31, -0.97, -1.22], ["S", -0.24, 0.29, 4.57]], "+1": [["S", 0.84, -0.75, 1.94], ["Se", 0.13, 2.37, -0.15], ["Se", -2.3, -0.65, -0.17], ["Ge", 0.39, -0.36, -2.4], ["Ge", -0.29, 2.83, 2.35], ["Ge", -2.86, -0.26, 2.35], ["Se", 3.65, -0.72, -0.3], ["Ge", 2.67, 2.57, -0.57], ["Se", 1.28, -3.58, -0.32], ["Ge", -2.11, -3.18, -0.59], ["Ge", 3.27, -0.33, 2.21], ["Ge", 0.86, -3.21, 2.18], ["Se", -1.17, 0.95, -3.76], ["Se", -2.82, 2.28, 1.94], ["Ge", -3.23, 2.59, -0.61], ["Se", 3.13, 2.21, 1.94]], "-1": [["S", 2.17, 0.66, 0.13], ["Se", -0.96, 0.73, 2.08], ["Se", -0.31, -2.38, 0.09], ["Ge", -0.44, 0.29, -2.37], ["Ge", 2.57, 0.31, 2.53], ["Ge", 1.94, 3.05, -0.41], ["Ge", 0.12, -2.67, 2.59], ["S", 1.1, -0.95, -3.53], ["Se", -1.45, 3.55, -0.18], ["Ge", -2.87, -2.61, -0.34], ["S", -3.88, 0.71, -0.13], ["Ge", 2.99, -2.63, -0.36], ["Se", 2.62, -2.22, 2.21], ["Ge", -0.18, 2.6, -3.21], ["Ge", -1.05, 3.28, 2.32], ["Ge", -3.5, 0.4, 2.25]]}}}, "notes": {"on all the methods": ["Charges from +3 to −1 were calculated, in a supercell of 64 atoms whose images lie 11.8 Å apart. There, at one mean-value k-point, away from Γ, VASP relaxed 67 defect structures with PBEsol, and then, with r²SCAN+rVV10, the best at each charge that the defect held. A relaxation stops, often at its first step in the second functional, once it is predicted to gain under 4 meV more in the first or 8 meV in the second (16 after its first step), and that gain is counted. One that runs out of steps may have up to 50 meV left. The size correction (after Kumagai and Oba) uses a static permittivity of 17 to 22 by axis. Of the structures in PBEsol, 24 began from random places, at charges of +3 and +1. Where PBEsol left other forms near the best there, the lowest few were relaxed in r²SCAN+rVV10 too. Last, one in PBEsol began from the best structure of a nearby charge. That stage, with its finds carried to nearby charges, lowered the first supercell's own state by 0.64 eV at +1. Since the first supercell's size can decide between close structures, three more of them, at charges of +3 and +1, were relaxed in r²SCAN+rVV10 in a larger one too. So was one that came of relaxing a winner's structure at a nearby charge in the first supercell, at a charge of +3. For the charge +1 such a structure lies 0.12 eV (8% of HSE06's gap) below the earlier choice there, and about level with it in the first supercell. It takes that one's place in both cells. Unless it was supplied later, a structure that was replaced didn't go on to the hybrids, in which it could be the lower. After all that, two more structures were supplied, since other runs of ours suggested a lower state or a further stable charge. At 0 and −1 there were two that we had reached by relaxations, at this charge or others, from a structure that our searches by DFT had found for another guest in this crystal. Each was relaxed in r²SCAN+rVV10 in the first supercell and, if it was sound there, in the larger one, which decides. At 0 and −1 it gave the only state that the defect holds by itself in r²SCAN+rVV10. This study's search in PBEsol hadn't reached 0 and −1. Each form that we had reached so was also tried in PBEsol at any nearby charge where it seemed promising, and only the best were supplied.", "But for what was supplied, only its likeliest places and some random ones were calculated, so a lower one may have been missed.", "A guest that takes a host atom's site, and leaves that atom between the others, can count as this defect too, but the search often misses such forms. The values aren't compared with those of the two as separate defects, which may cost less.", "Only the nearest neighbours are listed, so longer bonds may be left out.", "Every value leaves out spin–orbit coupling, which in r²SCAN+rVV10 hardly changes the host's gap.", "The host was relaxed with its symmetry kept. On a coarser k-mesh that both codes took, VASP's gap with the supercell's PAW files differs from our DFT code's in HSE06 by −0.006 eV (−0.4%), and in DD-RSH-CAM by +0.026 eV (+1.8%).", "DD-RSH-CAM's share of exact exchange comes from the electronic permittivity in r²SCAN, and wasn't made self-consistent. Fitted to the screening in the random-phase approximation on r²SCAN's bands, its inverse range is 1.24 Å⁻¹.", "The search can still miss a lower structure. In 91 settled defects of a random sample, twelve further random starting structures at each charge that they held lowered the least energy at some Fermi level by over 0.1 eV in 11, in r²SCAN's first supercell. The median of those falls was 0.4 eV (17% of the gap), and the largest 1.9 eV. Counting unstable charges too, 27 of 424 states fell by over 0.1 eV. This record's values include no such further random structures.", "To scale any error here, 0.1 eV is 6.9% of this crystal's gap in HSE06. The tests and other runs of ours that the methods' notes cite mostly used earlier builds of the programs."], "on r²SCAN+rVV10": ["Aligned by the mean electrostatic potential, HSE06's valence-band top lies 0.16 eV below r²SCAN+rVV10's, and its conduction-band bottom 0.19 eV above r²SCAN+rVV10's, whose gap is 1.10 eV with the supercell's settings. Unless it is said below, a deep level stays put while those edges move, so its depth changes by that edge's shift.", "With r²SCAN+rVV10, VASP also relaxed the states that are stable or nearly so in a larger supercell, of 144 atoms whose images lie 15.6 Å apart, and corrected them likewise. That changed their energies by +0.21 eV at +3, −0.04 eV at +1, +0.11 eV at 0 and +0.15 eV at −1. In that cell they and the perfect crystal were last relaxed with four k-points in place of one, which by itself changed their energies by up to 0.11 eV. The results include those changes, while the structures and the relaxation that follows a capture are the first cell's. Any other charge takes the change of the nearest one that was repeated, or of that one's earlier structure where the larger cell chose another. Counting from the valence-band top, and with the structures that the larger cell chose, the first cell alone gave (+3/+1) at 0.52 eV; (+1/−1) at 0.78 eV. A still larger cell might move (+3/+1) by up to as much again, either way.", "The level (+3/+1) takes more than one electron at once, and there the charge +2 lies at most 0.39 eV higher (which is what a free hole adds to the charge of +1), so the size of any negative U isn't known. The level (+1/−1) takes more than one electron at once, but there the charge 0 lies 0.09 eV higher, so near that a negative U isn't shown.", "At a charge of +3, it has 1 S at 2.24 Å and 3 Se at 2.39 Å, and 3 Ge atoms have moved 1.0 to 1.3 Å away from it. At a charge of +1, it has 1 S at 2.25 Å, 2 Se at 2.39 Å and 1 Ge at 2.45 Å, and one Ge atom has moved 1.9 Å away from it. At a charge of −1, it has 1 S at 2.27 Å, 2 Se at 2.40 Å and 1 Ge at 2.43 Å, and one Ge atom has moved 2.0 Å away from it.", "These energies put the crystal 31 meV per atom above its competing phases of other formulas, so it is taken as level with them, which narrows the chemical potentials' range or fixes them. From its element at 0 K, whatever else that would form, it costs 2.25 eV less.", "At a charge of −1 the defect can capture a hole from the valence-band top, which frees 0.78 eV. The atoms then move, by 6.4 amu^½ Å in mass-weighted distance, and give 0.40 eV to phonons, so the emission peaks at 0.39 eV. Of that relaxation, 0.03 eV is the correction for the cell's size, mostly for the ions' polarisation beyond it. The motion and its forces are only those within the cell. By the forces that set off that motion, the phonons' mean energy is 15 meV, and so the Huang–Rhys factor is 26. That makes the band 0.18 eV wide at half its height in the cold, and 0.34 eV at 300 K. The two states' parabolas cross 0.09 eV up, which is the classical barrier to capture without light. Any error in HSE06's gap passes into these energies. This capture is at the level (0/−1), 0.78 eV above the valence-band top and 0.67 eV below the conduction-band bottom. That isn't among the levels above, since the state at a charge of 0 misses being stable by 0.09 eV where it comes nearest. In that state, with one unpaired electron and 59% of the atoms' spin on two Ge and one S, it has 1 S at 2.26 Å, 2 Se at 2.39 Å and 1 Ge at 2.42 Å, and one Ge atom has moved 1.9 Å away from it. Stiff modes rule the phonons' mean energy, so the Huang–Rhys factor is a lower bound. In our tests of an earlier version of this method in GaN, emission peaks were 0.15 to 0.9 eV too low, or 4 to 26% of its gap.", "The study stops at a charge of −1, though the defect may have room for more electrons. So a level may be missing, and the formation energy too high where the Fermi level is high.", "The chemical potentials rest on energies at 0 K in r²SCAN+rVV10, by our DFT code, of the elements, the host and any competing phases, each relaxed within its symmetry and searched for lower magnetic states in small cells. Those phases were picked from lists of known and predicted crystals by earlier calculations and learned potentials' estimates, so one may have been missed. Unmeasured cells that seem to be only the host with a little of the guest weren't counted.", "At a charge of −1 it has in effect taken one Ge's site in the first supercell, so the atom without a site is the host's."], "on HSE06": ["Our DFT code then relaxed the perfect cell and four of the defect's structures in HSE06, on the same lattice but without dispersion forces. The perfect cell's atoms moved by up to 0.02 Å, which gained 0.02 eV, and the defect's structures were given the same moves beforehand. The valence-band top and the gap of 1.47 eV are HSE06's by our DFT code for the crystal's own cell, whose atoms were relaxed likewise, but on a k-mesh and with its symmetry kept. That widened the gap by 0.01 eV.", "At each structure's end our DFT code searched for a lower electronic state, with the net spin free. The atoms were held in that search, so it can miss a state that is lower only once they have moved. For the states that count it found none more than 0.03 eV lower.", "Last, this hybrid relaxed the defect straight from each supplied structure. At 0 and −1 that gave the state that counts, whose gain on relaxing is from there.", "With r²SCAN+rVV10, VASP also relaxed the states that are stable or nearly so in a larger supercell, of 144 atoms whose images lie 15.6 Å apart, and corrected them likewise. That changed their energies by +0.21 eV at +3, −0.04 eV at +1, +0.11 eV at 0 and +0.15 eV at −1. In that cell they and the perfect crystal were last relaxed with four k-points in place of one, which by itself changed their energies by up to 0.11 eV. HSE06 wasn't run in that cell, and its energies at those charges are given the same changes. A still larger cell might move a level by up to as much again, either way. Any other charge takes the change of the nearest one that was repeated, or of that one's earlier structure where the larger cell chose another.", "As the Fermi level rises through the gap, the defect's charge goes from +3 to +1, then −1. (+3/+1) lies 0.44 eV above the valence-band top and 1.02 eV below the conduction-band bottom. It takes more than one electron at once, and there the charge +2 lies at most 0.44 eV higher (which is what a free hole adds to the charge of +1), so the size of any negative U isn't known. (+1/−1) lies 0.90 eV above the valence-band top and 0.56 eV below the conduction-band bottom. It takes more than one electron at once (negative U), and there the charge 0 lies 0.14 eV higher.", "Counting from the valence-band top, the study from r²SCAN+rVV10's energies, in HSE06's gap of 1.46 eV on r²SCAN's structure, has (+3/+1) at 0.39 eV; (+1/−1) at 0.87 eV.", "At a charge of +3, it has 1 S at 2.25 Å and 3 Se at 2.40 Å, and 3 Ge atoms have moved 1.0 to 1.3 Å away from it. At a charge of +1, it has 1 S at 2.26 Å, 2 Se at 2.38 to 2.40 Å and 1 Ge at 2.46 Å, and one Ge atom has moved 1.9 Å away from it. At a charge of −1, it has 1 S at 2.27 Å, 2 Se at 2.41 Å and 1 Ge at 2.44 Å, and one Ge atom has moved 2.0 Å away from it.", "The defect's own relaxation in HSE06 gained 0.05 eV at +3, 0.03 eV at +1, 0.02 eV at 0 and 0.02 eV at −1.", "The following capture's numbers are only for information, and aren't settled, since one of its two states isn't counted as stable. At a charge of −1 the defect can capture a hole from the valence-band top, which frees 0.77 eV. The atoms then move, by 6.4 amu^½ Å in mass-weighted distance, and give 0.42 eV to phonons, so the emission peaks at 0.35 eV. Of that relaxation, 0.03 eV is the correction for the cell's size, mostly for the ions' polarisation beyond it. The motion and its forces are only those within the cell. By the forces that set off that motion, the phonons' mean energy is 15 meV, and so the Huang–Rhys factor is 27. That makes the band 0.19 eV wide at half its height in the cold, and 0.35 eV at 300 K. The two states' parabolas cross 0.07 eV up, which is the classical barrier to capture without light. Any error in HSE06's gap passes into these energies. This capture is at the level (0/−1), 0.77 eV above the valence-band top and 0.70 eV below the conduction-band bottom. That isn't among the levels above, since the state at a charge of 0 misses being stable by 0.14 eV where it comes nearest. In that state, with one unpaired electron and 61% of the atoms' spin on three Ge and one S, it has 1 S at 2.26 Å, 2 Se at 2.40 Å and 1 Ge at 2.44 Å, and one Ge atom has moved 1.9 Å away from it.", "The study stops at a charge of −1, though the defect may have room for more electrons. So a level may be missing where the Fermi level is high.", "At a charge of −1 it has in effect taken one Ge's site in the first supercell, so the atom without a site is the host's."], "on DD-RSH-CAM": ["Our DFT code then relaxed the perfect cell and four of the defect's structures in DD-RSH-CAM, on the same lattice but without dispersion forces. The perfect cell's atoms moved by up to 0.02 Å, which gained 0.01 eV, and the defect's structures were given the same moves beforehand. The valence-band top and the gap of 1.41 eV are DD-RSH-CAM's by our DFT code for the crystal's own cell, whose atoms were relaxed likewise, but on a k-mesh and with its symmetry kept. That hardly changed the gap. DD-RSH-CAM's share of exact exchange falls from 100% at short range to 8% at long range, which is the inverse of the crystal's electronic permittivity, and is half way between at 0.4 Å.", "At each structure's end our DFT code searched for a lower electronic state, with the net spin free. The atoms were held in that search, so it can miss a state that is lower only once they have moved. For the states that count it found none more than 0.03 eV lower.", "Last, this hybrid relaxed the defect straight from each supplied structure. At 0 and −1 that gave the state that counts, whose gain on relaxing is from there.", "With r²SCAN+rVV10, VASP also relaxed the states that are stable or nearly so in a larger supercell, of 144 atoms whose images lie 15.6 Å apart, and corrected them likewise. That changed their energies by +0.21 eV at +3, −0.04 eV at +1, +0.11 eV at 0 and +0.15 eV at −1. In that cell they and the perfect crystal were last relaxed with four k-points in place of one, which by itself changed their energies by up to 0.11 eV. DD-RSH-CAM wasn't run in that cell, and its energies at those charges are given the same changes. A still larger cell might move a level by up to as much again, either way. Any other charge takes the change of the nearest one that was repeated, or of that one's earlier structure where the larger cell chose another.", "As the Fermi level rises through the gap, the defect's charge goes from +3 to +1, then −1. (+3/+1) lies 0.48 eV above the valence-band top and 0.93 eV below the conduction-band bottom. It takes more than one electron at once, and there the charge +2 lies at most 0.48 eV higher (which is what a free hole adds to the charge of +1), so the size of any negative U isn't known. (+1/−1) lies 0.90 eV above the valence-band top and 0.51 eV below the conduction-band bottom. It takes more than one electron at once (negative U), and there the charge 0 lies 0.13 eV higher.", "Counting from the valence-band top, the study from r²SCAN+rVV10's energies, in HSE06's gap of 1.5 eV, has (+3/+1) at 0.39 eV; (+1/−1) at 0.87 eV. That puts (+3/+1) 1.06 eV and (+1/−1) 0.58 eV below HSE06's conduction-band bottom.", "At a charge of +3, it has 1 S at 2.25 Å and 3 Se at 2.41 Å, and 3 Ge atoms have moved 1.0 to 1.3 Å away from it. At a charge of +1, it has 1 S at 2.26 Å, 2 Se at 2.38 to 2.40 Å and 1 Ge at 2.47 Å, and one Ge atom has moved 1.9 Å away from it. At a charge of −1, it has 1 S at 2.27 Å, 2 Se at 2.41 Å and 1 Ge at 2.45 Å, and one Ge atom has moved 2.0 Å away from it.", "The defect's own relaxation in DD-RSH-CAM gained 0.04 eV at +3, 0.02 eV at +1, 0.01 eV at 0 and 0.02 eV at −1.", "The following capture's numbers are only for information, and aren't settled, since one of its two states isn't counted as stable. At a charge of −1 the defect can capture a hole from the valence-band top, which frees 0.77 eV. The atoms then move, by 6.4 amu^½ Å in mass-weighted distance, and give 0.41 eV to phonons, so the emission peaks at 0.36 eV. Of that relaxation, 0.03 eV is the correction for the cell's size, mostly for the ions' polarisation beyond it. The motion and its forces are only those within the cell. By the forces that set off that motion, the phonons' mean energy is 15 meV, and so the Huang–Rhys factor is 28. That makes the band 0.18 eV wide at half its height in the cold, and 0.35 eV at 300 K. The two states' parabolas cross 0.08 eV up, which is the classical barrier to capture without light. Any error in DD-RSH-CAM's gap passes into these energies. This capture is at the level (0/−1), 0.77 eV above the valence-band top and 0.64 eV below the conduction-band bottom. That isn't among the levels above, since the state at a charge of 0 misses being stable by 0.13 eV where it comes nearest. In that state, with one unpaired electron and 58% of the atoms' spin on three Ge and one S, it has 1 S at 2.26 Å, 2 Se at 2.40 Å and 1 Ge at 2.44 Å, and one Ge atom has moved 1.9 Å away from it.", "The study stops at a charge of −1, though the defect may have room for more electrons. So a level may be missing where the Fermi level is high.", "At a charge of −1 it has pushed one Ge so far that it may have taken that atom's site, and left that atom as the interstitial. The two may then cost less apart."]}, "run_times": ["HSE06 single point, with a search for lower states, in our DFT code (64 atoms): 350 s on 8 vCPUs (Intel Xeon).", "HSE06 relaxation, with a search for lower states, in our DFT code, 3 runs (64 to 65 atoms): 213 to 922 s each on 8 vCPUs (Intel Xeon).", "HSE06 band edges of the host in our DFT code (16 atoms): 18 s on 16 vCPUs (AMD EPYC).", "HSE06 relaxation of the host's own cell in our DFT code (16 atoms): 236 s on 8 vCPUs (Intel Xeon).", "HSE06 band edges of the host in our DFT code (16 atoms): 35 s on 8 vCPUs (AMD EPYC).", "DD-RSH-CAM single point, with a search for lower states, in our DFT code (64 atoms): 487 s on 8 vCPUs (Intel Xeon).", "DD-RSH-CAM relaxation, with a search for lower states, in our DFT code, 3 runs (64 to 65 atoms): 462 to 1,060 s each on 8 vCPUs (Intel Xeon).", "DD-RSH-CAM band edges of the host in our DFT code (16 atoms): 32 s on 16 vCPUs (AMD EPYC).", "DD-RSH-CAM relaxation of the host's own cell in our DFT code (16 atoms): 495 s on 8 vCPUs (Intel Xeon).", "DD-RSH-CAM band edges of the host in our DFT code (16 atoms): 177 s on 8 vCPUs (Intel Xeon).", "HSE06 relaxation, with a search for lower states, in our DFT code, 2 runs (65 atoms): 26 s each on one H100.", "HSE06 single point, with a search for lower states, in our DFT code (65 atoms): 15 s on one H100.", "DD-RSH-CAM relaxation, with a search for lower states, in our DFT code, 2 runs (65 atoms): 20 to 34 s each on one H100.", "DD-RSH-CAM single point, with a search for lower states, in our DFT code (65 atoms): 19 s on one H100.", "HSE06 single point of a reference in our DFT code (1 atoms): 11 s on 8 vCPUs (AMD EPYC).", "r²SCAN+rVV10 single point, with a search for lower states, in our DFT code, 4 runs (64 to 65 atoms): 99 to 228 s each on 8 vCPUs (AMD EPYC 9755, Intel Xeon).", "r²SCAN+rVV10 single point of a reference in our DFT code (1 atoms): 2 s on 8 vCPUs (AMD EPYC)."]}